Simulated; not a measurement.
{"formula": "Zr4In", "space_group": "Imma", "property": "relaxed structure and formation energy", "method": {"name": "r²SCAN", "program": "dft", "known_error": "On alloys and other crystals with few anions or none in our tests, it missed measured formation enthalpies by 0.05 eV per atom and volumes by 1.5% on average. Its competing phases and elements may have used any of our builds. Put on one zero, their energies agreed within 0.13 meV per atom in nine of ten, but about one magnetic run in fifty ended in another state."}, "notes": ["A learned potential took the relaxation's first steps, and DFT finished it. No distortion of lower symmetry was looked for, except any that an order of spins or orbitals brings, so the crystal may be unstable against one.", "The hull is built from a list of measured and predicted phases of these elements, in the same method. Most of those were relaxed by a learned potential and then loosely by DFT, which in a few left the potential's cell as it was.", "In our tests the cohesive energies of 22 transition metals missed by 0.4 eV per atom on average, and a compound carries its elements' errors in proportion.", "The states at the Fermi level are averaged over about 0.1 eV.", "A label such as Zr1 counts that element's sites, in the structure's order.", "The formation energy is relative to ω-Zr (lower in r²SCAN than its usual form) and tetragonal In.", "Our list of phases has no other structure of this formula, so none was compared."], "values": {"formation_energy_eV_per_atom": -0.126, "energy_above_hull_meV_per_atom": 112, "cohesive_energy_eV_per_atom": 5.16, "band_gap_eV": 0.0, "states_at_fermi_level_per_eV_per_atom": 1.19, "unenhanced_sommerfeld_coefficient_mJ_per_K2_per_mol_of_atoms": 2.81, "density_g_per_cm3": 7.09, "volume_Å3_per_atom": 22.46, "magnetic_order": "none", "dimensions_of_bonding": 3, "is_polar": false, "nearest_neighbours_Å": {"Zr–Zr": 2.87, "Zr–In": 3.1}, "neighbours": {"Zr1": "8 Zr (2 at 2.95, 2 at 3.10 and 4 at 3.26 Å) and 4 In at 3.31 Å [cuboctahedron]", "Zr2": "3 In (2 at 3.10 and 1 at 3.12 Å) and 10 Zr (4 at 3.23, 4 at 3.26 and 2 at 3.32 Å)", "Zr3": "8 Zr at 2.87 to 3.32 Å and 3 In (2 at 3.20 and 1 at 3.24 Å)", "In": "13 Zr at 3.10 to 3.31 Å"}, "lowest_mixture_of_other_formulas": [{"formula": "Zr3In", "space_group": "Pm-3m", "share_of_atoms": 0.8, "formation_energy_eV_per_atom": -0.298, "structure_is_from": "the Materials Project"}, {"formula": "Zr", "share_of_atoms": 0.2}], "energy_above_that_mixture_meV_per_atom": 112}, "structure": {"cell": {"a": 4.892, "b": 6.202, "c": 14.805}, "sites": [["Zr", "4a", 0, 0, 0], ["Zr", "4e", 0, 0.25, 0.3982], ["Zr", "8h", 0, 0.003, 0.1994], ["In", "4e", 0, 0.25, 0.6088]], "relaxed_in": "r²SCAN", "before_relaxation": {"source": "a calculated one from the Alexandria database", "space_group": "Imma", "cell": {"a": 4.885, "b": 6.196, "c": 14.945}, "sites": [["Zr", "4a", 0, 0, 0], ["Zr", "4e", 0, 0.25, 0.3982], ["Zr", "8h", 0, 0.0034, 0.1983], ["In", "4e", 0, 0.25, 0.6086]]}}, "notes_on_the_results": {"notes": ["No lower state came from starting with parallel or opposed spins."]}, "run_times": {"relaxation_and_ground_state": ["The learned potential PET-MAD, first guess at the structure, which DFT may not use (10 atoms): 13 s on 4 vCPUs (AMD EPYC).", "r²SCAN single point, 12 runs (10 atoms): from 13 s (144 k-points, light settings) to 35 s (144 k-points, spin-polarised, light settings) on 4 vCPUs (Intel Xeon), summing to 5.8 min.", "r²SCAN single point, 6 runs (10 atoms, 144 k-points, spin-polarised, light settings): 18 to 50 s each on 16 vCPUs, summing to 3.0 min.", "r²SCAN relaxation (10 atoms, 200 k-points, 5 steps): 13 s on 16 vCPUs (Intel Xeon).", "r²SCAN single point with band energies (10 atoms, 200 k-points, bands at 220 k-points): 17 s on 16 vCPUs (Intel Xeon).", "Together these used 81 vCPU-minutes."]}}